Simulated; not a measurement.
{"material": "amorphous SiO₂/largely crystalline HfO₂ with an oxide layer of 50% Rb and 50% Tb", "family": "dipole layers between amorphous silica and largely crystalline hafnia", "design": {"dopant": "Rb", "codopant": "Tb", "share": 50}, "added_cations_1e14_per_cm2": {"Rb": 3.63, "Tb": 3.63}, "method": "Learned potentials made this structure. NEP89 quenched the two films, and PET-MAD relaxed them, and then, with every mass set to 25 u, melted the middle of the stack at 5000 K, held it at 3200 K for 4.5 ps, cooled it to 1400 K in 9 ps and then to 100 K, and relaxed it. r²SCAN in our DFT code at 500 eV (PAW, Γ point, dipole correction) then relaxed it for up to 12 steps, towards 0.12 eV/Å. Atoms tagged 0 stayed where the potentials put them, and those tagged 2 moved as one body. The undoped stacks' and crystalline oxides' values were calculated beforehand in our DFT code, with the same PAW files. A threshold shift is the vacuum step of a blank, which is the same stack with a layer of HfO₂, less this stack's. The learned potential is poor for open 4f shells, so it melted Y in place of Tb, and only the DFT relaxation tells the two apart. There Tb is trivalent, with its 4f electrons held in the core, so their levels are left out of the gap.", "check_against_measurements": "This method missed its check: for six elements, differences between mean shifts were 0.32 V off, where 0.25 was allowed and predicting no change gives 0.44. That supports a large change's direction, and not its size. The other quantities are unchecked. No measured shift was compared for Rb. No measured shift was compared for Tb.", "limits": "There is no silicon channel, gate metal or fixed charge, and the layer was put at the interface by hand. The potentials have no explicit long-range electrostatics. PET-MAD's energies favour large dipoles more than r²SCAN's do, so it probably exaggerates differences between layers. The slab's free faces can set its gap. The melt's height is fixed by an assumed volume for each oxide, which the added thickness mostly repeats.", "note": "This is one small glass. Its step scatters from glass to glass by 0.6 to 1.2 V, depending on the layer, so only the mean of many is a prediction. A state's shares are as our DFT code divides it among the atoms, and another division would give other shares.", "caution": "Some of these results are doubtful; see the notes after them.", "zero_of_the_shifts": "The blank only adds HfO₂ to HfO₂, which should shift nothing, yet its vacuum step lies 0.26 ± 0.05 V from that of the stack with no layer, for an unknown cause. So the zero of these shifts is unsure by about that much, and those from the blank were mostly more negative than the measured ones.", "threshold_shift_of_all_cells_V": {"mean": -1.155, "standard_error": 0.095, "cells": 125, "mean_from_the_stack_with_no_layer": -0.887}, "r2SCAN": {"vacuum_step_hafnia_less_silica_eV": 0.2, "slab_gap_eV": 3.864, "highest_filled_state_shares": {"O": 0.95, "Si": 0.0, "Hf": 0.04, "Rb": 0.0, "Tb": 0.01}, "lowest_empty_state_shares": {"O": 0.68, "Si": 0.26, "Hf": 0.01, "Rb": 0.05, "Tb": 0.01}, "threshold_shift_V": -1.784, "largest_force_left_eV_per_angstrom": 0.117, "dopants": {"Rb": {"effective_coordination_number": 5.39, "oxygen_bond_angstrom": 2.968, "share_of_its_oxygens_on_Si": 0.65, "share_of_its_oxygens_on_Hf": 0.4}, "Tb": {"effective_coordination_number": 5.27, "oxygen_bond_angstrom": 2.268, "share_of_its_oxygens_on_Si": 0.29, "share_of_its_oxygens_on_Hf": 0.71}}, "Si_O_Si_bridges": 45, "oxygens_on_one_Si": 7, "O_O_bonds": 0}, "structure_from_the_learned_potentials": {"cell_angstrom": [10.5, 10.5, 29.0], "elements": "O O Si O O O O Si O O O Si O O O Si O Si Si O O O O O O O Si O Si Si O O O Si O O Si O Si O Si O O O O Si O O Si O Si O O O O Si O O Si O O Si Si O O Si Si O Si Si O O O Hf O Hf O Hf Hf Hf Hf Hf O O O O O Hf O O O O O O O Hf O Hf O Hf O Hf O O Hf O Hf O Hf O O O Hf O O O O Hf O O O O O Hf O Hf Hf O O O Hf O Hf O O O O Hf O Hf O O O O Rb Rb Rb Rb Tb O O O O O Tb Tb O O O Tb", "tags": "0111011001111001111101001101100101010000011001100000110001111011000011011112221212222212111212112221222111221211112221221212112112111111222221211111111111111111", "positions_angstrom": [[8.967, 6.445, 8.073], [10.181, 10.426, 13.267], [2.136, 2.65, 11.487], [4.856, 6.568, 9.811], [9.405, 0.626, 7.959], [7.729, 7.31, 10.103], [9.282, 4.878, 10.244], [9.169, 3.607, 6.204], [5.308, 5.463, 5.245], [7.741, 0.974, 12.696], [8.354, 8.921, 12.174], [7.628, 7.549, 11.687], [3.717, 8.502, 11.513], [7.286, 8.563, 7.837], [1.901, 3.538, 7.486], [1.128, 0.675, 13.075], [7.241, 0.414, 9.541], [2.047, 4.328, 8.869], [8.848, 0.023, 9.343], [2.773, 9.704, 9.657], [4.008, 9.13, 7.326], [3.666, 4.617, 8.951], [6.119, 5.39, 7.678], [0.86, 5.498, 8.746], [5.574, 8.937, 9.652], [1.483, 6.43, 14.732], [3.455, 10.267, 8.321], [4.982, 0.205, 11.314], [3.266, 10.233, 11.173], [6.698, 5.622, 6.126], [3.082, 10.198, 5.164], [9.461, 0.443, 10.774], [2.336, 0.606, 7.497], [8.919, 10.465, 12.247], [7.866, 4.524, 5.779], [0.812, 2.002, 12.19], [9.377, 0.523, 6.332], [7.292, 7.122, 5.77], [1.704, 3.716, 5.883], [3.676, 7.601, 5.03], [1.979, 0.696, 5.903], [2.085, 10.073, 12.333], [8.233, 6.21, 12.322], [3.804, 6.419, 7.21], [4.608, 0.813, 8.844], [7.518, 2.479, 13.342], [5.982, 2.634, 13.804], [8.884, 2.026, 5.88], [8.414, 7.812, 8.747], [9.402, 3.874, 7.789], [4.685, 5.792, 8.401], [0.396, 0.261, 5.755], [1.658, 3.574, 10.224], [1.905, 1.129, 14.403], [2.661, 4.949, 5.32], [9.754, 5.168, 8.694], [0.123, 4.007, 5.522], [10.23, 4.787, 12.836], [8.718, 1.754, 15.909], [7.907, 3.588, 12.16], [6.042, 7.606, 11.979], [7.172, 8.71, 6.203], [8.963, 4.807, 11.855], [2.951, 1.4, 10.887], [8.358, 9.813, 5.834], [4.127, 9.036, 5.709], [3.829, 6.07, 5.627], [2.122, 2.226, 5.327], [4.988, 7.901, 10.755], [5.685, 0.032, 9.849], [5.762, 9.239, 5.537], [9.412, 8.977, 9.197], [8.348, 0.215, 15.598], [7.618, 3.176, 18.676], [4.182, 1.451, 19.553], [3.912, 9.398, 22.435], [0.411, 5.517, 23.915], [2.159, 1.562, 23.538], [3.846, 8.276, 18.183], [7.408, 4.154, 22.445], [5.688, 5.525, 19.877], [2.161, 6.814, 23.543], [9.15, 5.564, 21.963], [7.412, 7.962, 23.97], [9.148, 0.314, 21.952], [0.41, 7.96, 23.966], [0.547, 4.588, 16.361], [0.41, 4.151, 22.44], [9.35, 9.87, 18.244], [0.6, 9.098, 16.494], [5.804, 4.194, 18.31], [5.663, 8.284, 22.154], [7.415, 4.311, 20.388], [2.159, 5.563, 21.96], [1.967, 7.093, 18.12], [0.469, 8.517, 18.618], [7.408, 2.709, 23.968], [7.41, 9.4, 22.435], [9.157, 3.038, 22.151], [10.29, 5.48, 14.763], [9.159, 8.284, 22.151], [0.409, 9.399, 22.436], [7.405, 0.267, 23.909], [0.52, 4.435, 20.102], [9.087, 6.079, 19.669], [0.438, 7.068, 20.142], [9.156, 1.563, 23.537], [5.658, 3.037, 22.154], [2.416, 0.507, 19.867], [5.662, 5.566, 21.961], [3.864, 9.512, 20.328], [8.95, 6.797, 15.154], [0.321, 3.485, 18.17], [3.828, 4.416, 20.335], [3.912, 0.264, 23.908], [2.162, 3.034, 22.148], [0.41, 2.707, 23.96], [8.951, 0.393, 19.82], [5.657, 0.314, 21.95], [3.911, 7.959, 23.965], [7.42, 9.59, 20.374], [2.16, 8.284, 22.151], [7.213, 6.746, 19.573], [5.662, 6.813, 23.548], [7.077, 1.405, 19.436], [2.471, 5.874, 16.394], [5.658, 1.56, 23.538], [1.696, 1.91, 18.533], [4.132, 6.824, 19.511], [0.402, 0.267, 23.908], [5.674, 10.492, 19.763], [9.472, 2.242, 19.203], [2.146, 5.758, 19.838], [10.216, 1.981, 16.567], [8.65, 2.679, 14.502], [0.468, 9.948, 20.244], [7.407, 5.517, 23.925], [9.159, 6.814, 23.547], [3.907, 2.706, 23.967], [3.91, 4.151, 22.442], [2.157, 0.312, 21.955], [5.423, 9.486, 18.059], [3.91, 5.516, 23.917], [2.343, 9.746, 18.273], [5.592, 10.123, 15.143], [5.336, 3.23, 10.838], [6.43, 5.441, 15.819], [1.269, 7.322, 11.891], [3.857, 3.046, 18.044], [3.041, 3.444, 12.549], [7.583, 2.492, 16.799], [9.046, 4.616, 18.248], [9.458, 7.306, 18.064], [2.246, 4.566, 18.158], [3.789, 2.745, 14.501], [9.06, 8.723, 16.281], [3.614, 1.618, 16.383], [3.992, 7.272, 16.488], [3.713, 4.408, 15.868], [1.54, 0.624, 16.529]]}, "structure_after_r2SCAN": {"cell_angstrom": [10.5, 10.5, 29.0], "elements": "O O Si O O O O Si O O O Si O O O Si O Si Si O O O O O O O Si O Si Si O O O Si O O Si O Si O Si O O O O Si O O Si O Si O O O O Si O O Si O O Si Si O O Si Si O Si Si O O O Hf O Hf O Hf Hf Hf Hf Hf O O O O O Hf O O O O O O O Hf O Hf O Hf O Hf O O Hf O Hf O Hf O O O Hf O O O O Hf O O O O O Hf O Hf Hf O O O Hf O Hf O O O O Hf O Hf O O O O Rb Rb Rb Rb Tb O O O O O Tb Tb O O O Tb", "tags": "0111011001111001111101001101100101010000011001100000110001111011000011011112221212222212111212112221222111221211112221221212112112111111222221211111111111111111", "positions_angstrom": [[8.967, 6.445, 8.073], [10.265, 10.356, 13.232], [2.167, 2.642, 11.487], [4.872, 6.585, 9.794], [9.405, 0.626, 7.959], [7.754, 7.292, 10.102], [9.29, 4.865, 10.236], [9.169, 3.607, 6.204], [5.308, 5.463, 5.245], [7.816, 0.929, 12.728], [8.393, 8.884, 12.163], [7.666, 7.507, 11.691], [3.773, 8.524, 11.502], [7.286, 8.563, 7.837], [1.901, 3.538, 7.486], [1.186, 0.666, 13.096], [7.256, 0.433, 9.532], [2.043, 4.327, 8.878], [8.859, 0.025, 9.347], [2.79, 9.697, 9.658], [4.008, 9.13, 7.326], [3.662, 4.626, 8.952], [6.119, 5.39, 7.678], [0.86, 5.498, 8.746], [5.624, 8.949, 9.668], [1.699, 6.336, 14.73], [3.455, 10.267, 8.321], [5.009, 0.234, 11.307], [3.306, 10.244, 11.168], [6.698, 5.622, 6.126], [3.082, 10.198, 5.164], [9.486, 0.423, 10.774], [2.336, 0.606, 7.497], [8.978, 10.42, 12.252], [7.866, 4.524, 5.779], [0.854, 1.98, 12.197], [9.377, 0.523, 6.332], [7.292, 7.122, 5.77], [1.704, 3.716, 5.883], [3.676, 7.601, 5.03], [1.979, 0.696, 5.903], [2.173, 10.092, 12.359], [8.264, 6.165, 12.322], [3.804, 6.419, 7.21], [4.608, 0.813, 8.844], [7.651, 2.442, 13.366], [6.12, 2.628, 13.831], [8.884, 2.026, 5.88], [8.414, 7.812, 8.747], [9.402, 3.874, 7.789], [4.685, 5.792, 8.401], [0.396, 0.261, 5.755], [1.67, 3.566, 10.228], [1.947, 1.128, 14.424], [2.661, 4.949, 5.32], [9.754, 5.168, 8.694], [0.123, 4.007, 5.522], [10.348, 4.791, 12.786], [8.922, 1.687, 15.91], [8.026, 3.54, 12.174], [6.078, 7.56, 11.972], [7.172, 8.71, 6.203], [9.044, 4.786, 11.86], [2.967, 1.399, 10.852], [8.358, 9.813, 5.834], [4.127, 9.036, 5.709], [3.829, 6.07, 5.627], [2.122, 2.226, 5.327], [5.034, 7.902, 10.756], [5.703, 0.047, 9.846], [5.762, 9.239, 5.537], [9.413, 8.977, 9.183], [8.602, 0.141, 15.593], [7.844, 3.08, 18.676], [4.415, 1.336, 19.547], [4.159, 9.293, 22.438], [0.658, 5.412, 23.918], [2.406, 1.456, 23.541], [4.068, 8.176, 18.225], [7.655, 4.049, 22.448], [5.927, 5.425, 19.888], [2.408, 6.708, 23.546], [9.398, 5.459, 21.966], [7.66, 7.856, 23.973], [9.395, 0.208, 21.955], [0.657, 7.854, 23.969], [0.768, 4.507, 16.369], [0.657, 4.045, 22.443], [9.67, 9.834, 18.217], [0.848, 8.929, 16.47], [6.039, 4.11, 18.311], [5.91, 8.178, 22.157], [7.654, 4.202, 20.386], [2.406, 5.458, 21.963], [2.2, 6.999, 18.146], [0.7, 8.402, 18.647], [7.655, 2.604, 23.97], [7.657, 9.295, 22.438], [9.404, 2.932, 22.154], [10.52, 5.366, 14.76], [9.406, 8.178, 22.154], [0.656, 9.294, 22.44], [7.652, 0.162, 23.912], [0.759, 4.326, 20.118], [9.31, 5.969, 19.702], [0.67, 6.957, 20.157], [9.403, 1.458, 23.54], [5.906, 2.932, 22.157], [2.657, 0.4, 19.875], [5.909, 5.46, 21.964], [4.1, 9.403, 20.322], [9.183, 6.665, 15.156], [0.546, 3.402, 18.19], [4.065, 4.302, 20.327], [4.159, 0.159, 23.911], [2.409, 2.929, 22.151], [0.658, 2.602, 23.964], [9.201, 0.298, 19.822], [5.904, 0.209, 21.953], [4.158, 7.853, 23.968], [7.677, 9.498, 20.365], [2.408, 8.179, 22.154], [7.447, 6.652, 19.626], [5.909, 6.708, 23.551], [7.314, 1.295, 19.406], [2.678, 5.801, 16.411], [5.905, 1.454, 23.541], [1.911, 1.812, 18.55], [4.361, 6.717, 19.543], [0.649, 0.161, 23.911], [5.924, 10.391, 19.778], [9.695, 2.157, 19.214], [2.39, 5.652, 19.858], [10.404, 1.945, 16.57], [8.82, 2.615, 14.496], [0.709, 9.832, 20.259], [7.654, 5.412, 23.928], [9.406, 6.709, 23.55], [4.154, 2.601, 23.97], [4.157, 4.045, 22.445], [2.404, 0.206, 21.958], [5.654, 9.37, 18.079], [4.157, 5.411, 23.92], [2.563, 9.648, 18.275], [5.831, 10.202, 15.397], [5.403, 3.288, 10.905], [6.621, 5.341, 15.789], [1.399, 7.338, 12.09], [4.08, 2.956, 18.064], [3.092, 3.414, 12.543], [7.762, 2.392, 16.791], [9.277, 4.527, 18.255], [9.654, 7.242, 18.107], [2.466, 4.483, 18.162], [3.911, 2.682, 14.509], [9.295, 8.612, 16.288], [3.78, 1.511, 16.369], [4.224, 7.164, 16.531], [3.904, 4.329, 15.869], [1.693, 0.521, 16.564]]}, "notes_on_the_results": {"known_limit": "Where our DFT code holds a lanthanide's 4f shell in the core, it uses pslibrary's PAW files with an added f projector. That projector was set by agreement with VASP, so a repeat in VASP isn't wholly independent. "}, "run_times": ["melt and quench of 2 cells with the learned potential PET-MAD, 64 runs (160 atoms): 2,003 to 4,885 s each on 4 vCPUs (AMD EPYC, Intel Xeon).", "r²SCAN relaxation in our DFT code, 125 runs (160 atoms): 117 to 984 s each on 16 vCPUs (AMD EPYC, Intel Xeon).", "HSE06 single point in our DFT code, 4 runs (160 atoms): 508 to 634 s each on 16 vCPUs (AMD EPYC)."]}